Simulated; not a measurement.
{"formula": "Na2MgO2", "space_group": "P2_1/c", "property": "spin–orbit splittings at the band edges", "method": {"name": "r²SCAN with spin–orbit coupling", "program": "dft", "known_error": "In our tests on 11 semiconductors with no atom heavier than tellurium, r²SCAN's split-off energies were typically 5% under the measured ones (in Carrier and Wei, arXiv:cond-mat/0403409), while its gaps are usually too narrow, and its spin splittings have had only one test against measurement (Sakano et al., arXiv:1205.3005)."}, "notes": ["The bands, and so the gap, were made self-consistent with spin–orbit coupling, with no atom moved.", "The crystal has an inversion, which with time reversal keeps every level twofold, so no band's spins are split.", "The remaining notes are on the crystal's structure and ground state.", "The gap in r²SCAN is typically 20 to 30% too narrow, by our tests."], "caution": "The crystal's structure or ground state is in some doubt; see the notes after the results.", "structure": {"cell": {"a": 7.777, "b": 5.958, "c": 5.681, "beta": 94.59}, "sites": [["Na", "4e", 0.0229, 0.2419, 0.0066], ["Na", "4e", 0.3149, 0.6422, 0.9191], ["Mg", "4e", 0.375, 0.1058, 0.8545], ["O", "4e", 0.1537, 0.5282, 0.2522], ["O", "4e", 0.4426, 0.1226, 0.1978]], "relaxed_in": "r²SCAN", "starting_structure": "a guess, made by putting other elements into another crystal's structure, and relaxing or resizing it with learned potentials"}, "values": {"r²SCAN_gap_without_the_coupling_eV": 3.02, "r²SCAN_gap_with_the_coupling_eV": 3.02, "valence_top_at": "Γ", "conduction_bottom_at": "Γ", "valence_spin_splitting_meV": 0, "valence_spin_splitting_coefficient_α_eV_Å": 0, "conduction_spin_splitting_meV": 0, "conduction_spin_splitting_coefficient_α_eV_Å": 0}, "ground_state": {"method": "r²SCAN", "program": "dft", "energy_above_hull_meV_per_atom": 29, "magnetic_order": "none"}, "notes_on_the_results": {"notes": ["Without the coupling, neither edge is a threefold level that lies clear of the other bands, so no split-off energy is given.", "The remaining notes are on the crystal's structure and ground state.", "Learned potentials relaxed some other structures of this formula and put them higher, and DFT didn't calculate them, so one may still be lower."]}, "run_times": {"this_property": ["r²SCAN+SOC single point with band energies (20 atoms, 36 k-points, with a search for the band edges over many further k-points): 17 s on 16 vCPUs (Intel Xeon)."]}}